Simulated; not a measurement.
{"formula": "Tm2Pd2In", "space_group": "P4/mbm", "property": "pair of antisites", "of": {"defect": "In and Pd on each other's sites", "charge": 0}, "method": {"name": "r²SCAN supercell, relaxed in a fixed cell", "program": "our DFT code", "known_error": "It wasn't checked against measurement; in our tests larger cells changed it by up to 0.52 eV, and may change it by more where the two atoms aren't neighbours or leave their sites."}, "notes": ["Two nearby atoms of unlike elements, from among In, Pd and Tm, were exchanged in a supercell of 60 atoms that repeats every 10.8 Å, and all atoms were relaxed in the fixed cell.", "The remaining notes are on the crystal's structure and ground state.", "Tm is calculated as trivalent, with its 4f electrons held in the core, so their moment and levels are left out. Its PAW file is pslibrary's, regenerated with an added f projector that was set by agreement with VASP."], "caution": "The crystal's structure or ground state is in some doubt; see the notes after the results.", "structure": {"cell": {"a": 7.638, "c": 3.597}, "sites": [["Tm", "4g", 0.1727, 0.6727, 0], ["Pd", "4h", 0.3715, 0.8715, 0.5], ["In", "2b", 0, 0, 0.5]], "relaxed_in": "r²SCAN", "starting_structure": "a calculated one from the Materials Project"}, "values": {"energy_to_exchange_two_nearby_atoms_eV": 1.57}, "ground_state": {"method": "r²SCAN", "program": "our DFT code", "energy_above_hull_meV_per_atom": 0, "magnetic_order_without_4f_moments": "none"}, "notes_on_the_results": {"notes": ["The cheapest pair that stays exchanged is In–Pd (3.00 Å), whose exchange takes 1.57 eV.", "The mean distance to the atoms that were nearest to each site goes from 3.23 to 3.22 Å with Pd on In's site (8 Tm, 1 In and 3 Pd, which end at 2.90 to 3.44 Å) and from 2.90 to 2.99 Å with In on Pd's site (6 Tm, 2 Pd and 1 In, which end at 2.73 to 3.12 Å). Those atoms are each site's nearest before the swap, and needn't be so afterwards.", "A learned potential (PET-OMat) gave DFT its first guesses, and found no other low minimum by pushing the atoms around this pair, leaving aside any in which it goes back. Also relaxed: In–Tm (3.35 Å), 0.01 eV higher. Pd–Tm (2.94 Å) doesn't count, since on relaxing one of the two atoms goes back to its own site. A further pair was relaxed only with that potential, which puts Pd–Tm (2.80 Å) higher, though it can misrank them.", "The remaining notes are on the crystal's structure and ground state.", "Learned potentials relaxed some other structures of this formula and put them higher, and DFT didn't calculate them, so one may still be lower."]}, "run_times": {"this_property": ["The learned potential PET-OMat, relaxations of a supercell with an antisite pair (60 atoms, 4 defect positions): 38 s on 16 vCPUs (AMD EPYC).", "Our DFT code, r²SCAN relaxation in a fixed cell, 4 runs (60 atoms, 16 k-points): from 38 s (4 steps) to 4.5 min (16 steps) on 16 vCPUs (AMD EPYC), summing to 8.4 min.", "Our DFT code, r²SCAN single point, 8 runs (60 atoms): from 86 s (16 k-points, spin-polarised) to 8.7 min (147 k-points) on 16 vCPUs (AMD EPYC), summing to 26 min.", "Our DFT code, r²SCAN single point, 2 runs (10 atoms): 11 s (96 k-points) and 33 s (882 k-points) on 4 vCPUs (AMD EPYC).", "Together these used 9.4 vCPU-hours.", "Its runs, timed or not, include those on the perfect crystal."]}}